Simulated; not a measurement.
{"formula": "NbSe2", "space_group": "P6_3/mmc", "property": "shifts of the vibrations at Γ with pressure", "method": {"name": "harmonic modes at Γ, from force constants by displacements in r²SCAN+rVV10, in cells with 2% less and more volume, with the shape and atoms relaxed, in the same magnetic order", "program": "The DFT code, with our own scripts for the modes and their slopes", "known_error": "In our only test on a metal, Sb, the slope was nearly twice the measured one, while in 14 insulators without moments, half of 62 measured slopes, all under 10 cm⁻¹ per GPa, were met within 0.4."}, "notes": ["A Grüneisen parameter is −d ln ν/d ln V, and a slope is that times the frequency over the bulk modulus, both at zero pressure and 0 K.", "Under 50 cm⁻¹ neither a Grüneisen parameter nor a slope counts as a value, since a small error in the forces can change them much.", "In our tests, two codes' Grüneisen parameters differed by up to 0.15 for lines above 170 cm⁻¹, and mostly by up to 0.4 for those from 90 to 150, and none under 90 was compared. For a line near 90 cm⁻¹ that pressure softens fast, they were −5.9 and −4.4.", "The k-points can move a metal's low modes far: in our tests a denser mesh raised one by half in one metal, and made a large imaginary one real in another.", "The remaining notes are on the crystal's structure and ground state.", "r²SCAN+rVV10 can give a metal moments that are too large, or that the real one lacks, and can choose the wrong order."], "caution": "Some of these results are doubtful; see the notes after them.", "structure": {"cell": {"a": 3.472, "c": 12.994}, "sites": [["Nb", "2c", "1/3", "2/3", 0.25], ["Se", "4f", "1/3", "2/3", 0.6216]], "relaxed_in": "r²SCAN+rVV10", "starting_structure": "a calculated one from the Materials Project"}, "values": {"highest_mode_slope_cm-1_per_GPa": 3.0, "highest_mode_gruneisen_parameter": 0.36, "least_gruneisen_parameter_of_modes_from_50_cm-1": 0.2, "modes": [{"frequency_cm-1": 21, "symmetry": "E2g", "allowed_in": "Raman", "gruneisen_parameter": null, "slope_cm-1_per_GPa": null, "kinetic_energy_and_motion": "Se 63%, Nb 37%"}, {"frequency_cm-1": 46, "symmetry": "B1g", "allowed_in": "neither Raman nor infrared", "gruneisen_parameter": null, "slope_cm-1_per_GPa": null, "kinetic_energy_and_motion": "Se 61%, Nb 39%"}, {"frequency_cm-1": 130, "symmetry": "E2u", "allowed_in": "neither Raman nor infrared", "gruneisen_parameter": 0.5, "slope_cm-1_per_GPa": 1.6, "kinetic_energy_and_motion": "Se 100%"}, {"frequency_cm-1": 133, "symmetry": "E1g", "allowed_in": "Raman", "gruneisen_parameter": 0.7, "slope_cm-1_per_GPa": 2.6, "kinetic_energy_and_motion": "Se 100%"}, {"frequency_cm-1": 224, "symmetry": "B2u", "allowed_in": "neither Raman nor infrared", "gruneisen_parameter": 0.26, "slope_cm-1_per_GPa": 1.6, "kinetic_energy_and_motion": "Se 100%"}, {"frequency_cm-1": 231, "symmetry": "A1g", "allowed_in": "Raman", "gruneisen_parameter": 0.63, "slope_cm-1_per_GPa": 4.0, "kinetic_energy_and_motion": "Se 100%"}, {"frequency_cm-1": 236, "symmetry": "E1u", "allowed_in": "infrared", "gruneisen_parameter": 0.43, "slope_cm-1_per_GPa": 2.8, "kinetic_energy_and_motion": "Nb 63%, Se 37%; stretches Nb–Se"}, {"frequency_cm-1": 238, "symmetry": "E2g", "allowed_in": "Raman", "gruneisen_parameter": 0.54, "slope_cm-1_per_GPa": 3.5, "kinetic_energy_and_motion": "Nb 63%, Se 37%; stretches Nb–Se"}, {"frequency_cm-1": 296, "symmetry": "A2u", "allowed_in": "infrared", "gruneisen_parameter": 0.2, "slope_cm-1_per_GPa": 1.6, "kinetic_energy_and_motion": "Nb 63%, Se 37%; stretches Nb–Se"}, {"frequency_cm-1": 299, "symmetry": "B1g", "allowed_in": "neither Raman nor infrared", "gruneisen_parameter": 0.36, "slope_cm-1_per_GPa": 3.0, "kinetic_energy_and_motion": "Nb 61%, Se 39%; stretches Nb–Se"}], "bulk_modulus_GPa": 36, "percent_change_of_axes_for_1_percent_of_volume": {"a": 0.14, "c": 0.71}}, "measured": ["Measured: bulk modulus 41 GPa."], "ground_state": {"method": "r²SCAN+rVV10", "program": "dft", "energy_above_hull_meV_per_atom": 0, "magnetic_order": "ferromagnetic", "kind_of_order_is_decided_in_this_method": false}, "notes_on_the_results": {"notes": ["If it's really a metal, free electrons largely hide the infrared lines.", "A separate calculation of its harmonic spectrum, by frozen waves, found no imaginary mode at its own wavevectors.", "The remaining notes are on the crystal's structure and ground state.", "The magnetic order is undecided, since the lowest states are too close to rank with confidence."]}, "run_times": {"this_property": ["r²SCAN+rVV10 relaxation in a fixed cell, 5 runs (6 atoms, 784 k-points, spin-polarised): from 12 s (1 step) to 22 s (3 steps) on 16 vCPUs (AMD EPYC), summing to 79 s.", "r²SCAN+rVV10 finite-difference Γ-point phonons with their ground state, 3 runs (6 atoms, 784 k-points, spin-polarised): 2.5 to 2.9 min each on 16 vCPUs (AMD EPYC), summing to 8.1 min.", "Together these used 2.5 vCPU-hours."]}}